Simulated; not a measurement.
{"film": "amorphous Ga–Zn oxide (Ga:Zn = 5:1)", "defect": "none", "method": "Plane-wave PAW DFT in VASP 6.6.1, with the potentials In_d, Ga_d_GW, Zn, O and H, at 450 eV, in a periodic amorphous cell of about 72 metal atoms, made self-consistent at the one k-point (¼, ¼, ¼). Each run begins with a rough one in PBEsol, which in a charged cell gives a BRMIX warning, as it starts from neutral atoms. Every run is a single point at a structure that r²SCAN relaxed in our DFT code, in a cell that a learned potential had quenched. The O K edge is the absorption of X-rays by one O's 1s electron, in the dipole approximation, as the mean of three polarisations. The cell is made self-consistent, without spin, with a whole 1s electron or half of one taken from that O and from the cell, in the meta-GGA r²SCAN or LAK. With that density held, the empty levels are found at four special k-points. A line's energy is its level, plus the cost in total energy of the whole hole in the same functional, plus one constant for each method, which puts crystalline ZnO's highest peak at 537.6 eV, the median of seven published spectra, which span 1.1 eV. Lines are Gaussians, 1 eV wide at half height, and there are no vibrations or excitations of a second electron. Everything is for 528 to 548 eV. The edge is where the cross-section first reaches 0.25 Mb, the mean energy is weighted by it, and a peak is a maximum that stands out by 3% of the highest. An initial-state shift is the depth of r²SCAN's 1s level with no hole, less the mean in the perfect cell. The O were drawn at random. In, Ga and Zn count as bonded to O within 2.65, 2.35 and 2.5 Å, and to H within 2.45, 2.2 and 2.25, and H to O within 1.3.", "film's_making": "The film is modelled by 8 cubic, periodic and stoichiometric cells of 174 atoms, with no surface and no hydrogen of their own. A learned potential cooled each from a melt, at 10 K/ps from 1,900 to 700 K, at no pressure. r²SCAN relaxed the cells to zero pressure, though a cube keeps a shear stress of about 1 GPa, and aged them: it put a vacancy (neutral, and +2) or a proton at each O, or a hydride beside each metal atom, relaxed, undid that and relaxed again, and kept any form that was over 0.04 eV lower with no O–O or metal–metal bond. A wider search can still find lower ones. A sputtered or ALD film isn't made so, and its structure may differ.", "known_errors": "At three sites in r²SCAN with a whole hole, a 3×3×3 mesh in place of the four k-points changed the cross-section by 1% on average, and moved the edge and peaks by at most 0.1 eV, though a faint peak can come or go. No larger cell was tried, and no second code has repeated a spectrum.", "lab_check": "Six measured peaks of crystalline β-Ga₂O₃, In₂O₃ and Mg(OH)₂ were compared with our nearest ones. On the scale that we had fixed beforehand, from the highest peaks of ZnO and MgO, r²SCAN's with a whole hole were 1.0 eV off on average, or 30% of the peaks' spacing, which misses our bar of 15%. That matched different peaks of MgO, so after seeing the spectra we set the scale here on ZnO alone. On it the miss is 0.5 eV (15%) with a whole hole in either functional, which is no fresh test. Half a hole does as well on the oxides, but gives no separate first peak in the hydroxide. The heights weren't checked, and we found no measured spectrum of a film like these or of a defect.", "series": "O K edges: perfect cells of amorphous Ga–Zn oxide (Ga:Zn = 5:1)", "cell": {"name": "cell 5", "atoms": "Ga60 Zn12 O102", "side_Å": 12.83, "film's_density_g/cm³": 5.2}, "atoms": [{"O": "atom 91", "neighbours_(and_how_many_O_each_metal_has)": "Ga at 1.88 Å (4 O), Ga at 1.89 Å (4 O), Ga at 1.91 Å (4 O)", "initial-state_shift_in_r²SCAN_eV": 0.61, "cross-section_in_Mb_at_every_0.5_eV_from_528_eV": {"r²SCAN, whole hole": "0.00 0.00 0.00 0.00 0.00 0.00 0.00 0.00 0.01 0.03 0.13 0.40 0.83 1.22 1.53 1.53 1.16 0.93 0.85 0.79 0.82 0.87 0.77 0.66 0.59 0.51 0.45 0.38 0.33 0.32 0.32 0.28 0.25 0.26 0.33 0.35 0.32 0.29 0.30 0.34 0.36"}, "peaks_in_eV_(and_Mb)": {"r²SCAN, whole hole": "535.2 (1.59), 538.4 (0.87), 545.4 (0.35)", "r²SCAN, half a hole": "535.5 (1.46), 538.2 (1.23), 545.1 (0.40)", "LAK, whole hole": "535.2 (1.59), 538.3 (0.82), 545.3 (0.34)"}, "edge_eV": {"r²SCAN, whole hole": 533.28, "r²SCAN, half a hole": 533.37, "LAK, whole hole": 533.22}, "mean_energy_eV": {"r²SCAN, whole hole": 538.58, "r²SCAN, half a hole": 539.08, "LAK, whole hole": 538.5}}, {"O": "atom 130", "neighbours_(and_how_many_O_each_metal_has)": "Ga at 1.81 Å (4 O), Ga at 1.88 Å (4 O), Ga at 1.88 Å (5 O)", "initial-state_shift_in_r²SCAN_eV": -0.02, "cross-section_in_Mb_at_every_0.5_eV_from_528_eV": {"r²SCAN, whole hole": "0.00 0.00 0.00 0.00 0.00 0.00 0.00 0.00 0.02 0.08 0.19 0.39 0.65 0.88 0.95 0.98 1.08 1.08 1.03 1.02 0.97 0.90 0.78 0.70 0.63 0.55 0.51 0.49 0.49 0.47 0.43 0.39 0.38 0.39 0.40 0.37 0.33 0.30 0.33 0.37 0.38"}, "peaks_in_eV_(and_Mb)": {"r²SCAN, whole hole": "536.2 (1.10)", "r²SCAN, half a hole": "536.3 (1.13), 538.3 (1.17)", "LAK, whole hole": "536.1 (1.14)"}, "edge_eV": {"r²SCAN, whole hole": 533.16, "r²SCAN, half a hole": 533.32, "LAK, whole hole": 533.08}, "mean_energy_eV": {"r²SCAN, whole hole": 539.13, "r²SCAN, half a hole": 539.65, "LAK, whole hole": 539.07}}, {"O": "atom 104", "neighbours_(and_how_many_O_each_metal_has)": "Ga at 1.85 Å (4 O), Ga at 1.86 Å (5 O), Ga at 1.92 Å (5 O)", "initial-state_shift_in_r²SCAN_eV": -0.29, "cross-section_in_Mb_at_every_0.5_eV_from_528_eV": {"r²SCAN, whole hole": "0.00 0.00 0.00 0.00 0.00 0.00 0.00 0.01 0.03 0.12 0.34 0.66 0.82 0.82 0.78 0.78 0.77 0.74 0.85 0.97 0.96 0.88 0.85 0.81 0.67 0.64 0.68 0.61 0.60 0.63 0.58 0.50 0.43 0.40 0.40 0.39 0.38 0.37 0.36 0.35 0.33"}, "peaks_in_eV_(and_Mb)": {"r²SCAN, whole hole": "534.2 (0.83), 537.7 (0.98), 540.9 (0.68), 542.5 (0.63)", "r²SCAN, half a hole": "535.4 (0.82), 539.0 (1.09), 542.4 (0.92)", "LAK, whole hole": "534.7 (0.81), 537.6 (0.93), 541.0 (0.64), 542.6 (0.61)"}, "edge_eV": {"r²SCAN, whole hole": 532.84, "r²SCAN, half a hole": 532.81, "LAK, whole hole": 532.79}, "mean_energy_eV": {"r²SCAN, whole hole": 539.34, "r²SCAN, half a hole": 539.87, "LAK, whole hole": 539.33}}, {"O": "atom 125", "neighbours_(and_how_many_O_each_metal_has)": "Ga at 1.86 Å (5 O), Ga at 1.87 Å (5 O), Ga at 2.06 Å (5 O), Zn at 2.43 Å (5 O)", "initial-state_shift_in_r²SCAN_eV": -0.12, "cross-section_in_Mb_at_every_0.5_eV_from_528_eV": {"r²SCAN, whole hole": "0.00 0.00 0.00 0.00 0.00 0.00 0.01 0.04 0.10 0.26 0.52 0.91 1.15 1.02 0.86 0.85 0.79 0.72 0.73 0.69 0.64 0.66 0.65 0.60 0.59 0.63 0.66 0.63 0.58 0.56 0.53 0.48 0.44 0.43 0.40 0.39 0.38 0.37 0.37 0.39 0.39"}, "peaks_in_eV_(and_Mb)": {"r²SCAN, whole hole": "534.0 (1.15), 540.9 (0.66)", "r²SCAN, half a hole": "534.1 (0.97), 536.7 (0.91), 541.5 (0.78)", "LAK, whole hole": "534.0 (1.08), 541.1 (0.61)"}, "edge_eV": {"r²SCAN, whole hole": 532.49, "r²SCAN, half a hole": 532.48, "LAK, whole hole": 532.43}, "mean_energy_eV": {"r²SCAN, whole hole": 539.03, "r²SCAN, half a hole": 539.36, "LAK, whole hole": 539.03}}, {"O": "atom 165", "neighbours_(and_how_many_O_each_metal_has)": "Ga at 1.81 Å (4 O), Zn at 1.96 Å (4 O), Zn at 2.13 Å (6 O)", "initial-state_shift_in_r²SCAN_eV": -0.4, "cross-section_in_Mb_at_every_0.5_eV_from_528_eV": {"r²SCAN, whole hole": "0.00 0.00 0.00 0.00 0.00 0.02 0.10 0.23 0.41 0.61 0.75 0.89 0.94 0.86 0.84 0.88 0.94 0.94 0.89 0.80 0.65 0.50 0.48 0.56 0.57 0.54 0.48 0.40 0.34 0.33 0.32 0.28 0.26 0.28 0.31 0.32 0.36 0.35 0.31 0.33 0.34"}, "peaks_in_eV_(and_Mb)": {"r²SCAN, whole hole": "533.9 (0.95), 536.2 (0.95), 539.8 (0.57), 546.1 (0.37)", "r²SCAN, half a hole": "537.2 (1.16), 539.5 (0.76), 545.8 (0.40)", "LAK, whole hole": "533.8 (0.93), 536.3 (0.93), 539.8 (0.54), 546.0 (0.35)"}, "edge_eV": {"r²SCAN, whole hole": 531.57, "r²SCAN, half a hole": 531.73, "LAK, whole hole": 531.47}, "mean_energy_eV": {"r²SCAN, whole hole": 538.13, "r²SCAN, half a hole": 538.47, "LAK, whole hole": 538.07}}, {"O": "atom 173", "neighbours_(and_how_many_O_each_metal_has)": "Ga at 1.84 Å (4 O), Ga at 1.91 Å (5 O), Ga at 1.98 Å (5 O)", "initial-state_shift_in_r²SCAN_eV": -0.11, "cross-section_in_Mb_at_every_0.5_eV_from_528_eV": {"r²SCAN, whole hole": "0.00 0.00 0.00 0.00 0.00 0.00 0.00 0.01 0.04 0.13 0.36 0.80 1.33 1.59 1.37 1.04 0.83 0.63 0.50 0.52 0.55 0.55 0.57 0.54 0.48 0.44 0.41 0.42 0.42 0.44 0.47 0.47 0.45 0.48 0.54 0.52 0.46 0.45 0.44 0.42 0.46"}, "peaks_in_eV_(and_Mb)": {"r²SCAN, whole hole": "534.5 (1.59), 539.0 (0.57), 545.1 (0.54)", "r²SCAN, half a hole": "534.9 (1.61), 544.8 (0.63)", "LAK, whole hole": "534.5 (1.56), 539.1 (0.54), 545.1 (0.53)"}, "edge_eV": {"r²SCAN, whole hole": 532.8, "r²SCAN, half a hole": 532.93, "LAK, whole hole": 532.77}, "mean_energy_eV": {"r²SCAN, whole hole": 539.0, "r²SCAN, half a hole": 539.32, "LAK, whole hole": 538.98}}, {"O": "atom 150", "neighbours_(and_how_many_O_each_metal_has)": "Ga at 1.82 Å (4 O), Ga at 1.84 Å (4 O), Zn at 1.99 Å (4 O)", "initial-state_shift_in_r²SCAN_eV": -0.06, "cross-section_in_Mb_at_every_0.5_eV_from_528_eV": {"r²SCAN, whole hole": "0.00 0.00 0.00 0.00 0.00 0.00 0.00 0.01 0.05 0.13 0.28 0.55 0.85 0.94 0.96 1.03 1.06 1.13 1.20 1.09 0.95 0.91 0.86 0.68 0.48 0.37 0.36 0.42 0.42 0.39 0.36 0.32 0.32 0.37 0.41 0.38 0.31 0.29 0.34 0.37 0.35"}, "peaks_in_eV_(and_Mb)": {"r²SCAN, whole hole": "536.9 (1.20), 541.7 (0.43), 545.0 (0.42)", "r²SCAN, half a hole": "537.0 (1.35), 538.7 (1.36), 541.5 (0.59), 544.6 (0.49), 547.1 (0.42)", "LAK, whole hole": "536.7 (1.19), 541.7 (0.44), 545.0 (0.40)"}, "edge_eV": {"r²SCAN, whole hole": 532.93, "r²SCAN, half a hole": 533.02, "LAK, whole hole": 532.89}, "mean_energy_eV": {"r²SCAN, whole hole": 538.78, "r²SCAN, half a hole": 539.32, "LAK, whole hole": 538.74}}, {"O": "atom 96", "neighbours_(and_how_many_O_each_metal_has)": "Ga at 1.86 Å (4 O), Ga at 1.90 Å (5 O), Ga at 1.99 Å (5 O)", "initial-state_shift_in_r²SCAN_eV": 0.31, "cross-section_in_Mb_at_every_0.5_eV_from_528_eV": {"r²SCAN, whole hole": "0.00 0.00 0.00 0.00 0.00 0.00 0.00 0.01 0.03 0.09 0.24 0.60 1.06 1.26 1.14 1.04 1.13 1.20 1.12 0.92 0.74 0.60 0.51 0.50 0.54 0.54 0.48 0.48 0.50 0.50 0.50 0.45 0.37 0.33 0.31 0.33 0.35 0.33 0.32 0.31 0.29"}, "peaks_in_eV_(and_Mb)": {"r²SCAN, whole hole": "534.5 (1.26), 536.5 (1.20), 540.2 (0.55), 542.8 (0.51), 546.0 (0.35)", "r²SCAN, half a hole": "536.7 (1.45), 542.7 (0.70)", "LAK, whole hole": "534.5 (1.18), 536.4 (1.18), 540.2 (0.56), 542.9 (0.50)"}, "edge_eV": {"r²SCAN, whole hole": 533.02, "r²SCAN, half a hole": 533.07, "LAK, whole hole": 532.99}, "mean_energy_eV": {"r²SCAN, whole hole": 538.72, "r²SCAN, half a hole": 539.18, "LAK, whole hole": 538.72}}], "mean_spectrum_of_those_atoms": {"cross-section_in_Mb_at_every_0.5_eV_from_528_eV": {"r²SCAN, whole hole": "0.00 0.00 0.00 0.00 0.00 0.00 0.01 0.04 0.09 0.18 0.35 0.65 0.95 1.08 1.05 1.02 0.97 0.92 0.90 0.85 0.79 0.73 0.68 0.63 0.57 0.53 0.50 0.48 0.46 0.45 0.44 0.40 0.36 0.37 0.39 0.38 0.36 0.34 0.35 0.36 0.36", "r²SCAN, half a hole": "0.00 0.00 0.00 0.00 0.00 0.00 0.01 0.04 0.10 0.18 0.32 0.51 0.69 0.85 0.97 1.02 1.03 1.05 1.07 1.05 1.01 0.98 0.93 0.83 0.74 0.69 0.65 0.62 0.61 0.60 0.55 0.48 0.46 0.47 0.46 0.44 0.42 0.41 0.41 0.41 0.41", "LAK, whole hole": "0.00 0.00 0.00 0.00 0.00 0.00 0.02 0.04 0.10 0.19 0.37 0.66 0.93 1.04 1.04 1.01 0.96 0.92 0.87 0.80 0.74 0.69 0.65 0.60 0.54 0.50 0.48 0.46 0.45 0.44 0.43 0.40 0.36 0.37 0.38 0.37 0.35 0.33 0.34 0.35 0.35"}, "peaks_in_eV_(and_Mb)": {"r²SCAN, whole hole": "534.6 (1.08)", "r²SCAN, half a hole": "536.9 (1.07)", "LAK, whole hole": "534.7 (1.05)"}, "edge_eV": {"r²SCAN, whole hole": 532.74, "r²SCAN, half a hole": 532.77, "LAK, whole hole": 532.71}, "mean_energy_eV": {"r²SCAN, whole hole": 538.84, "r²SCAN, half a hole": 539.28, "LAK, whole hole": 538.81}}, "run_times": ["r²SCAN ground state, with core levels and field gradients, in VASP (174 atoms): 496 s on 16 vCPUs (Intel Xeon).", "r²SCAN single point with a core hole, and its absorption at that density, in VASP, 8 runs (174 atoms): 1,474 to 3,982 s each on 16 vCPUs (AMD EPYC, Intel Xeon).", "r²SCAN single point with half a core hole, and its absorption at that density, in VASP, 8 runs (174 atoms): 1,764 to 2,768 s each on 16 vCPUs (AMD EPYC, Intel Xeon).", "LAK single point with a core hole, and its absorption at that density, in VASP, 8 runs (174 atoms): 1,449 to 2,488 s each on 16 vCPUs (AMD EPYC, Intel Xeon).", "LAK ground state, with core levels and field gradients, in VASP (174 atoms): 611 s on 16 vCPUs (Intel Xeon)."]}